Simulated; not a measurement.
{"formula": "C6H10CoN2O8", "space_group": "C2/c", "property": "band gap and magnetic moments under pressure", "method": {"name": "r²SCAN+U+rVV10 (U = 2.3 eV on Co), from cells of slightly less and more volume with the shape and atoms relaxed, at 0 K", "program": "dft", "known_error": "In our tests of r²SCAN on nine mostly stiff crystals without moments, the gap's dE/d ln V was on average 1.0 eV from the measured one and its dE/dP 7 meV per GPa, though a soft crystal's error per GPa can be many times that, and those tests say nothing of a magnet's slopes."}, "notes": ["Its molecules, chains or layers are only weakly bound to one another, so the modulus, and any slope per GPa, is rough.", "The remaining notes are on the crystal's structure and ground state.", "In our tests on oxides, the gap in r²SCAN with a U missed measured ones by 0.5 eV on average, and was about as often too wide as too narrow.", "r²SCAN+U+rVV10 can choose the wrong magnetic order, or give one to a crystal that really has none."], "caution": "Some of these results are doubtful; see the notes after them.", "structure": {"cell": {"a": 12.455, "b": 7.252, "c": 11.706, "beta": 110.86}, "sites": [["N", "8f", 0.0905, 0.2047, 0.8584], ["H", "8f", 0.0905, 0.0801, 0.3435], ["H", "8f", 0.1087, 0.2359, 0.1229], ["H", "8f", 0.1799, 0.2993, 0.5812], ["H", "8f", 0.1842, 0.0933, 0.6274], ["H", "8f", 0.2337, 0.2152, 0.2192], ["Co", "4c", 0.25, 0.25, 0], ["C", "8f", 0.042, 0.3641, 0.8084], ["C", "8f", 0.0488, 0.047, 0.8027], ["C", "8f", 0.0795, 0.4722, 0.3931], ["O", "8f", 0.014, 0.3395, 0.3791], ["O", "8f", 0.1764, 0.4896, 0.4798], ["O", "8f", 0.1829, 0.1775, 0.1346], ["O", "8f", 0.1808, 0.2216, 0.6499]], "relaxed_in": "r²SCAN+U+rVV10 (U = 2.3 eV on Co)", "starting_structure": "a measured one from the Crystallography Open Database"}, "values": {"gap_slope_with_pressure_meV_per_GPa": -42.9, "gap_slope_with_log_volume_eV": 1.25, "least_direct_gap_slope_with_log_volume_eV": 0.76, "log_moment_slope_with_log_volume": -0.01, "hydrostatic_bulk_modulus_GPa": 29.2}, "ground_state": {"method": "r²SCAN+U+rVV10", "program": "dft", "energy_above_hull_meV_per_atom": 141, "band_gap_eV": 2.46, "magnetic_order": "antiferromagnetic", "kind_of_order_is_decided_in_this_method": false}, "notes_on_the_results": {"notes": ["With 2% less and more volume (steps of 0.02 in ln V), and the shape and atoms relaxed, in the same magnetic order, the pressure changes by +0.61 and −0.56 GPa, which is a bulk modulus of 29.2 GPa. Each 1% of volume changes a by 0.40%, b by 0.13% and c by 0.69%, and the angles too.", "The r²SCAN+U+rVV10 gap changes by −26 meV when squeezed and by +24 meV when stretched, so dE/d ln V is 1.25 eV and dE/dP is −42.9 meV per GPa.", "The least direct gap changes by −16 meV when squeezed and by +14 meV when stretched, so its dE/d ln V is 0.76 eV and its dE/dP is −26.2 meV per GPa.", "The integral of the spin density's size, which is 0.12 μB per atom, changes by +0.02% when squeezed and by −0.02% when stretched, so d ln m/d ln V is −0.01.", "A slope of under 1 eV in the volume is within the method's error, so even its sign is unsure.", "The remaining notes are on the crystal's structure and ground state.", "The magnetic order is undecided, since the lowest states are too close to rank with confidence.", "The gap depends on the order: in r²SCAN+U+rVV10 and on the same k-points, another state, with a net moment of 3.0 μB per formula unit, has a gap that is 0.11 eV narrower."]}, "run_times": {"this_property": ["r²SCAN+U+rVV10 relaxation in a fixed cell, 9 runs (54 atoms, 75 k-points, spin-polarised): from 59 s (4 steps) to 7.8 min (8 steps) on 16 vCPUs, summing to 30 min.", "r²SCAN+U+rVV10 single point with band energies, 3 runs (54 atoms, 75 k-points, bands at 54 k-points, spin-polarised): 86 to 97 s each on 16 vCPUs (Intel Xeon), summing to 4.7 min.", "Together these used 9.3 vCPU-hours."]}}